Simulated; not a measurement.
{"formula": "CuAlZrS4", "space_group": "Imma", "property": "phonon spectrum", "method": {"name": "harmonic phonons by finite displacements in r²SCAN", "program": "The DFT code for the forces and phonopy 4.13 for the interpolation, with our own scripts for the force constants and sums", "known_error": "In our tests of r²SCAN on insulators without moments, the highest optical frequency at Γ, without any longitudinal shift, was typically 1.3% from the measured one (91 crystals) and the entropy at 298 K 1.2% (62), with nine in ten within about 6 and 4%, but one soft polar mode was 30% too low."}, "notes": ["The force constants are from frozen waves at 5 distinct wavevectors, on a superlattice that is at least 14 Å across.", "The sums over the modes are given whether or not the crystal survives to each temperature, and leave out anharmonicity and thermal expansion.", "An instability between the calculated wavevectors could be missed, as could a weak one to a uniform strain.", "The Debye temperature is that of a Debye spectrum with the same mean frequency, and can lie far from the usual one, which rests on the sound waves.", "The dispersion's lines are in the reciprocal axes of the conventional cell, and run from Γ up to the wave that doubles the primitive cell. A point with * is interpolated, which is least sure for the lowest branches, and can make a real mode imaginary. Without the LO–TO splitting, its longitudinal modes may be too low at ζ = 0, and any interpolated point is less sure.", "Wavevectors q are in the reciprocal axes of the conventional cell.", "The remaining notes are on the crystal's structure and ground state.", "r²SCAN puts Cu's and Ag's filled d levels too high, so such a compound's gap is typically 0.6 to 1.1 eV too narrow, and can close."], "caution": "Some of these results are doubtful; see the notes after them.", "values": {"has_imaginary_modes": false, "highest_frequency_cm-1": 419, "optical_frequencies_at_gamma_cm-1": [57, 68, 77, 89, 96, 107, 107, 108, 110, 126, 161, 171, 176, 183, 193, 198, 203, 219, 219, 220, 230, 253, 266, 269, 284, 285, 287, 291, 300, 300, 308, 324, 329, 349, 353, 384, 391, 391, 395], "frequencies_at_zone_boundary_cm-1": {"q = (1/2, 0, 1/2)": [38, 52, 70, 78, 86, 88, 89, 96, 106, 109, 114, 167, 172, 175, 180, 180, 188, 194, 205, 206, 207, 220, 231, 240, 241, 258, 260, 277, 287, 288, 300, 305, 326, 327, 342, 347, 348, 352, 358, 361, 376, 412], "q = (0, 0, 1)": [41, 72, 72, 75, 81, 97, 105, 110, 117, 123, 125, 141, 173, 177, 186, 189, 194, 195, 198, 201, 213, 219, 221, 243, 258, 270, 274, 274, 285, 295, 299, 303, 322, 328, 330, 337, 341, 347, 369, 376, 376, 388], "q = (0, 1/2, 1/2)": [59, 61, 68, 70, 87, 96, 104, 107, 109, 111, 130, 133, 157, 170, 179, 182, 184, 197, 200, 203, 216, 226, 229, 263, 266, 271, 275, 282, 286, 290, 296, 297, 300, 324, 328, 339, 344, 345, 370, 374, 385, 419], "q = (1/2, 1/2, 0)": [72, 72, 77, 77, 98, 98, 101, 101, 109, 109, 138, 138, 172, 172, 179, 179, 190, 190, 196, 196, 229, 229, 243, 243, 259, 259, 277, 277, 287, 287, 300, 300, 330, 330, 339, 339, 354, 354, 366, 366, 374, 374]}, "dispersion_cm-1": {"(ζ, 0, 0)": {"ζ = 0": [0, 0, 0, 57, 68, 77, 89, 96, 107, 107, 108, 110, 126, 161, 171, 176, 183, 193, 198, 203, 219, 219, 220, 230, 253, 266, 269, 284, 285, 287, 291, 300, 300, 308, 324, 329, 349, 353, 384, 391, 391, 395], "ζ = 1/2*": [37, 75, 76, 81, 85, 86, 89, 96, 101, 107, 119, 151, 176, 177, 177, 177, 189, 203, 204, 205, 213, 223, 231, 236, 242, 258, 261, 272, 289, 291, 294, 313, 315, 325, 344, 347, 349, 353, 358, 365, 382, 403], "ζ = 1": [41, 72, 72, 75, 81, 97, 105, 110, 117, 123, 125, 141, 173, 177, 186, 189, 194, 195, 198, 201, 213, 219, 221, 243, 258, 270, 274, 274, 285, 295, 299, 303, 322, 328, 330, 337, 341, 347, 369, 376, 376, 388]}, "(0, ζ, 0)": {"ζ = 0": [0, 0, 0, 57, 68, 77, 89, 96, 107, 107, 108, 110, 126, 161, 171, 176, 183, 193, 198, 203, 219, 219, 220, 230, 253, 266, 269, 284, 285, 287, 291, 300, 300, 308, 324, 329, 349, 353, 384, 391, 391, 395], "ζ = 1/2*": [57, 68, 70, 81, 92, 95, 101, 107, 113, 119, 125, 125, 142, 173, 180, 186, 193, 194, 203, 210, 216, 221, 229, 262, 265, 270, 272, 281, 282, 294, 297, 300, 316, 316, 328, 328, 336, 357, 373, 380, 388, 407], "ζ = 1": [41, 72, 72, 75, 81, 97, 105, 110, 117, 123, 125, 141, 173, 177, 186, 189, 194, 195, 198, 201, 213, 219, 221, 243, 258, 270, 274, 274, 285, 295, 299, 303, 322, 328, 330, 337, 341, 347, 369, 376, 376, 388]}, "(0, 0, ζ)": {"ζ = 0": [0, 0, 0, 57, 68, 77, 89, 96, 107, 107, 108, 110, 126, 161, 171, 176, 183, 193, 198, 203, 219, 219, 220, 230, 253, 266, 269, 284, 285, 287, 291, 300, 300, 308, 324, 329, 349, 353, 384, 391, 391, 395], "ζ = 1/2*": [34, 49, 64, 70, 76, 79, 94, 103, 109, 111, 115, 123, 148, 167, 176, 187, 193, 200, 206, 207, 209, 213, 222, 234, 255, 271, 275, 277, 279, 291, 298, 298, 303, 323, 330, 333, 343, 349, 372, 385, 386, 398], "ζ = 1": [41, 72, 72, 75, 81, 97, 105, 110, 117, 123, 125, 141, 173, 177, 186, 189, 194, 195, 198, 201, 213, 219, 221, 243, 258, 270, 274, 274, 285, 295, 299, 303, 322, 328, 330, 337, 341, 347, 369, 376, 376, 388]}}, "density_of_states": {"bin_width_cm-1": 25, "percent_of_modes": [0, 1, 6, 8, 10, 3, 4, 11, 8, 5, 8, 10, 5, 9, 6, 4, 1]}, "mean_frequency_cm-1": 221, "mean_frequency_by_element_cm-1": {"Cu": 120, "Al": 245, "Zr": 144, "S": 260}, "debye_temperature_of_the_mean_frequency_K": 424, "widest_gap_cm-1": 0, "zero_point_energy_meV_per_atom": 41.1, "vibrational_free_energy_meV_per_atom": {"50 K": 41, "100 K": 38, "200 K": 23, "298 K": -1, "600 K": -117, "1000 K": -330}, "vibrational_entropy_J_per_K_mol_atoms": {"50 K": 2.5, "100 K": 8.3, "200 K": 19.6, "298 K": 28.1, "600 K": 44.5, "1000 K": 57.0}, "isochoric_heat_capacity_J_per_K_mol_atoms": {"50 K": 5.0, "100 K": 12.3, "200 K": 19.8, "298 K": 22.4, "600 K": 24.3, "1000 K": 24.7}, "isochoric_specific_heat_at_298_K_J_per_g_K": 0.505, "mean_on_site_force_constant_N_per_m": {"Cu": 63, "Al": 109, "Zr": 161, "S": 141}, "rms_displacement_along_one_axis_at_298_K_Å": {"Cu": 0.11, "Al": 0.099, "Zr": 0.105, "S": 0.088}, "rms_displacement_along_one_axis_at_0_K_Å": {"Cu": 0.051, "Al": 0.056, "Zr": 0.043, "S": 0.05}, "rms_displacement_by_axis_at_298_K_Å": {"Cu": {"a": 0.106, "b": 0.112, "c": 0.112}, "Al": {"a": 0.089, "b": 0.096, "c": 0.111}, "Zr": {"a": 0.106, "b": 0.097, "c": 0.111}, "S": {"a": 0.083, "b": 0.089, "c": 0.091}}}, "structure": {"cell": {"a": 7.148, "b": 7.246, "c": 10.286}, "sites": [["Cu", "4e", 0, 0.25, 0.633], ["Al", "4c", 0.25, 0.25, 0.25], ["Zr", "4a", 0, 0, 0], ["S", "8h", 0, 0.0229, 0.2498], ["S", "8i", 0.2497, 0.25, 0.4929]], "relaxed_in": "r²SCAN", "starting_structure": "a calculated one from the Alexandria database"}, "ground_state": {"method": "r²SCAN", "program": "dft", "energy_above_hull_meV_per_atom": 46, "magnetic_order": "none"}, "notes_on_the_results": {"notes": ["With so small a gap the electrons are smeared by 0.15 eV, as a metal's are, which can put some of them across it.", "The band gap in r²SCAN is too small for Born charges, so the LO–TO splitting is left out near Γ, and the top of each band of modes may be too low. So may the highest frequency, and any gap between the bands may be too wide or not be real.", "The zone's boundary is listed only where a wave doubles the cell. The softest mode there has 72% of its kinetic energy on Zr and 23% on S. Zr moves furthest.", "The spectrum has no gap wider than 6 cm⁻¹."]}, "run_times": {"this_property": ["r²SCAN single point (14 atoms, 6×6×6 k-mesh): 28 s on 4 vCPUs (AMD EPYC).", "r²SCAN single point, 64 runs: from 16 s (14 atoms, 6×6×6 k-mesh) to 49 s (28 atoms, 108 k-points) on 16 vCPUs (AMD EPYC), summing to 37 min.", "phonopy, phonon spectrum and thermal properties from given force constants (14 atoms): 3 s on 4 vCPUs (AMD EPYC).", "phonopy, phonon density of states from given force constants (14 atoms): 2 s on 4 vCPUs (AMD EPYC).", "phonopy, phonon dispersion from given force constants (14 atoms): 2 s on 4 vCPUs (AMD EPYC).", "Together these used 9.8 vCPU-hours."]}}